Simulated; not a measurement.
{"formula": "NaBa3RhO6", "space_group": "R-3c", "property": "band gap", "method": {"name": "HSE06, without phonons or spin–orbit coupling", "program": "dft", "known_error": "In our one test on a magnet of a 4d or 5d metal HSE06's gap was about 2 eV wider than the measured one, and in 44 magnetic insulators of 3d metals it missed by 0.7 eV on average."}, "notes": ["The least direct gap is taken within one spin.", "HSE06's band edges were sought on its k-mesh, at points where the ground state's bands lie at or near their edges, and where its own levels pointed to a narrower gap. So a place that symmetry doesn't fix is usually taken from those bands, and is only rough.", "Coordinates of k are in the reciprocal axes of the conventional cell.", "The remaining notes are on the crystal's structure and ground state.", "Without a U, r²SCAN can turn an insulating oxide or halide with moments into a metal.", "r²SCAN can give a metal moments that are too large, or that the real one lacks, and can choose the wrong order."], "caution": "Some of these results are doubtful; see the notes after them.", "structure": {"cell": {"a": 10.116, "c": 11.875}, "sites": [["Na", "6a", 0, 0, 0.25], ["Ba", "18e", 0.3582, 0, 0.25], ["Rh", "6b", 0, 0, 0], ["O", "36f", 0.0173, 0.1674, 0.4012]], "relaxed_in": "r²SCAN", "starting_structure": "a calculated one from the Open Quantum Materials Database"}, "values": {"band_gap_eV": 1.32, "gap_type": "indirect, but nearly direct", "valence_top_at": "near k = (0.33, 0.33, 0)", "conduction_bottom_at": "zone-boundary point k = (0.5, 0.5, 0)", "least_direct_gap_eV": 1.34, "least_direct_gap_at": "zone-boundary point k = (0.5, 0.5, 0)"}, "ground_state": {"method": "r²SCAN", "program": "dft", "energy_above_hull_meV_per_atom": 0, "band_gap_eV": 0.0, "magnetic_order": "ferromagnetic"}, "notes_on_the_results": {"notes": ["At their nearest, the two edges' k-points lie 0.21 Å⁻¹ apart.", "Both edges belong to the minority spin.", "HSE06 can hold up moments and open a false gap in a compound of a 4d or 5d metal that is really a metal, as many ruthenates and molybdates are.", "The structure was relaxed as a metal's, since r²SCAN leaves it no gap.", "The remaining notes are on the crystal's structure and ground state.", "A distortion to a lower symmetry strains the crystal by up to 0.4% and shifts atoms by up to 0.05 Å, which is averaged out in the structure that is given.", "The ground state leaves out spin–orbit coupling, which is strong on Rh, and can change or remove the moments, and with them the order and any gap."]}, "run_times": {"this_property": ["HSE06 single point with band energies (22 atoms, 45 k-points, bands at 6 k-points, spin-polarised): 3.6 min on 16 vCPUs (Intel Xeon)."]}}